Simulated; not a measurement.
{"formula": "C2H2F3NO", "space_group": "P2_12_12_1", "property": "spin–orbit splittings at the band edges", "method": {"name": "r²SCAN with spin–orbit coupling", "program": "dft", "known_error": "In our tests on 11 semiconductors with no atom heavier than tellurium, r²SCAN's split-off energies were typically 5% under the measured ones (in Carrier and Wei, arXiv:cond-mat/0403409), while its gaps are usually too narrow, and its spin splittings have had only one test against measurement (Sakano et al., arXiv:1205.3005)."}, "notes": ["The bands, and so the gap, were made self-consistent with spin–orbit coupling, with no atom moved.", "Coordinates of k are in the reciprocal axes of the conventional cell.", "The remaining notes are on the crystal's structure and ground state.", "In a crystal of molecules, the gap in r²SCAN+rVV10 was typically 35 to 45% narrower than by G₀W₀ in our tests."], "values": {"r²SCAN_gap_without_the_coupling_eV": 5.36, "r²SCAN_gap_with_the_coupling_eV": 5.36, "valence_top_at": "near k = (0.17, 0.01, 0)", "conduction_bottom_at": "near k = (0, 0.33, 0)", "valence_spin_splitting_meV": 2, "conduction_spin_splitting_meV": 0}, "structure": {"cell": {"a": 4.46, "b": 5.735, "c": 14.247}, "sites": [["C", "4a", 0.1782, 0.0293, 0.0704], ["C", "4a", 0.2169, 0.6726, 0.1603], ["H", "4a", 0.074, 0.621, 0.8902], ["H", "4a", 0.1856, 0.8335, 0.5378], ["O", "4a", 0.0959, 0.5301, 0.4329], ["N", "4a", 0.1547, 0.1372, 0.6127], ["F", "4a", 0.0285, 0.55, 0.1057], ["F", "4a", 0.0581, 0.7387, 0.2359], ["F", "4a", 0.0652, 0.4707, 0.689]], "relaxed_in": "r²SCAN+rVV10", "starting_structure": "a measured one from the Crystallography Open Database"}, "ground_state": {"method": "r²SCAN+rVV10", "program": "dft", "energy_above_hull_meV_per_atom": 146, "magnetic_order": "none"}, "notes_on_the_results": {"notes": ["Without the coupling, neither edge is a threefold level that lies clear of the other bands, so no split-off energy is given.", "Spins at the valence edge: the band's two branches lie 1.8 meV apart. The edge is a valley away from the k-points at which time reversal makes them meet, so it has no linear coefficient.", "Spins at the conduction edge: the band's two branches lie within 1 meV of each other. The edge lies 0.183 Å⁻¹ from the zone-boundary point k = (0, 0.5, 0), where time reversal makes them meet, and 15 meV lower than the band there. That is more than the splitting, so the edge has been moved by something else, and no linear coefficient describes it.", "The remaining notes are on the crystal's structure and ground state.", "Its volume ends 9% smaller than in the measured structure from which it began. The calculation leaves out thermal and zero-point expansion."]}, "run_times": {"this_property": ["r²SCAN single point (36 atoms, 24 k-points): 12 s on 4 vCPUs (AMD EPYC).", "r²SCAN single point (36 atoms, 100 k-points): 11 s on 16 vCPUs (AMD EPYC).", "r²SCAN single point with band energies, 2 runs (36 atoms, 24 k-points): 13 s (bands at 24 k-points) and 15 s (bands at 58 k-points) on 16 vCPUs (AMD EPYC).", "r²SCAN+SOC single point with band energies (36 atoms, 24 k-points, with a search for the band edges over many further k-points): 3.4 min on 16 vCPUs (AMD EPYC).", "Together these used 66 vCPU-minutes."]}}